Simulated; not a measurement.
{"kind": "a ferroelectric domain wall in a random alloy", "material": "Hf₀.₂₅₀Zr₀.₇₅₀O₂", "phase": "the polar orthorhombic phase (Pca2₁), with its long axis a, its polar and spacer layers of oxygen stacked along b, and its polar axis c. Its non-polar parent is taken as the cubic fluorite", "condition": "on its own relaxed lattice", "wall": "180° wall on (010), with the tetragonal pattern reversed and the polar layers in register, which is locally Pbca", "domains": "B is A under the operation (a,b,−c) about a cation's site of the cubic fluorite. The tetragonal pattern is the oxygen columns' alternating shift along a.", "route": "As the wall moves, the threefold oxygens pass through the cations' plane, into the next tetrahedron along c. A layer that is half switched shears towards the monoclinic phase, and isn't counted as a form of this wall.", "method": "Plane-wave PAW DFT at 0 K, with no applied field and no zero-point energy, in the DFT code, whose builds are named with the runs below. The main method is r²SCAN+rVV10, on whose forces the structures were relaxed. The periodic cell has 168 sites and two walls, and is 35 Å long. It holds one random arrangement (number 2), with the guests spread evenly over the planes, and its lattice is the single domain's, relaxed in the host's shape. The wall's energy is the mean of four walls, from two cells in which the domains have changed places, so that the alloy's local preference for either domain cancels. One wall was then put at four places, 5.1 Å apart, which climbing elastic bands join. The learned potential PET-MAD proposed starts and steps. It relaxed 6 shaken copies of each single domain, 11 of each place of the wall and several starting paths for each band, and DFT tried the lowest. A copy of a single domain in which a row had reversed wasn't counted, though in a rich alloy one can be lower. The values in r²SCAN, PBEsol, LDA and HSE06 are single points on the main method's structures, stretched as each one's lattice of the pure host is, which tend to agree better than separate relaxations would. In a rich alloy the pure host's stretch leaves the other methods under stress. The DFT code's energies are on a shifted 2×2×1 k-mesh, at a cutoff of 540 eV (510 in HSE06). Its search for lower electronic states was on for each of those points, which were closed shells, without spin.", "numerical_checks": "One arrangement in a small cell is only a sample. Along one series of AlScN the wall's energy strayed from a smooth trend by up to about 20%. Barriers hold only for the cell that is named, since in AlN eight lone defects' effects on one changed by 100% of their mean size, on average, in a cell of twice the area.", "series": ["The 180° wall on (010), with the tetragonal pattern reversed and the polar layers in register, which is locally Pbca, moving so that the threefold oxygens pass through the cations' plane, into the next tetrahedron along c, in HfO₂ alloyed with Zr, in arrangement 2, changing the share of its Hf that is replaced", "The 180° wall on (010), with the tetragonal pattern reversed and the polar layers in register, which is locally Pbca, moving so that the threefold oxygens pass through the cations' plane, into the next tetrahedron along c, in HfO₂ with about 75% of its Hf replaced, in arrangement 2, changing the guests"], "lab_check": "No measured wall energy, barrier or binding energy was found for HfO₂ or ZrO₂, so these values are unchecked. Of the first twelve 180° walls calculated in Hf₀.₅Zr₀.₅O₂, the main method's lowest is the one that is locally Pbca, which is the one that has been imaged (PMC8814215). That is a weak test, since earlier calculations agree. A preprint's line scans find more La at two of HfO₂'s walls than in the domains (arXiv:2603.15041), and our mark, set beforehand, was that La paired with a vacancy binds by over 0.05 eV at more than half of the walls. It does so at four of the six that were calculated, one of them by only 0.07 eV, and the other two give no binding, since the vacancy hops. That too is weak, as it tests only a sign, and our rule for telling a hop was settled after those runs.", "wall_energy_mJ_per_m2": {"r²SCAN+rVV10": -24, "r²SCAN": -13, "PBEsol": -17, "LDA": -25, "HSE06": -5}, "mean_barrier_of_the_three_steps_in_both_directions_mJ_per_m2": {"r²SCAN+rVV10": 225, "r²SCAN": 234, "PBEsol": 224, "LDA": 239, "HSE06": 260}, "agreement": "The methods agree on the sign of the wall's energy, and span 80% of the largest value. The methods agree on the sign of the mean barrier to one step of the wall, and span 14% of the largest value.", "frame": "The wall lies in the xy plane, with the domain A above it and B below, and a step moves it upwards, so that B grows. From the non-polar parent, A's cations are shifted against its anions towards +x, and B's towards −x, and at a 90° wall both towards +z as well. A row is a line of atoms along x.", "steps": [{"band": 1, "cations_beside_the_oxygens_that_move": {"Zr": 6, "Hf": 2}, "barrier_upwards_and_downwards_eV": {"r²SCAN+rVV10": [0.762, 0.741], "r²SCAN": [0.794, 0.774], "PBEsol": [0.755, 0.737], "LDA": [0.792, 0.772], "HSE06": [0.878, 0.865]}}, {"band": 2, "cations_beside_the_oxygens_that_move": {"Zr": 6, "Hf": 2}, "barrier_upwards_and_downwards_eV": {"r²SCAN+rVV10": [0.741, 0.765], "r²SCAN": [0.776, 0.797], "PBEsol": [0.739, 0.758], "LDA": [0.772, 0.796], "HSE06": [0.868, 0.879]}}, {"band": 3, "cations_beside_the_oxygens_that_move": {"Zr": 6, "Hf": 2}, "barrier_upwards_and_downwards_eV": {"r²SCAN+rVV10": [0.756, 0.737], "r²SCAN": [0.787, 0.772], "PBEsol": [0.75, 0.735], "LDA": [0.787, 0.767], "HSE06": [0.872, 0.866]}}], "in_r²SCAN+rVV10": {"lattice_Å": {"a": 5.26, "b": 5.051, "c": 5.073}, "shift_between_the_domains_as_a_share_of_the_pure_host's": 1.014, "wall's_area_in_the_cell_Å2": 53.4, "pure_host's_wall_energy_mJ_per_m2": -39, "bonds_and_charges": {"about": "An ion's neighbours are the counter-ions within 1.27 times the mean of its three shortest bonds.", "in_a_single_domain": {"O": {"least_and_most_Bader_charge": [-1.37, -1.34]}, "Zr": {"ions_by_number_of_neighbours": {"7": 42}, "shortest_mean_longest_bond_Å": [2.027, 2.159, 2.259], "least_and_most_Bader_charge": [2.69, 2.69]}, "Hf": {"ions_by_number_of_neighbours": {"7": 14}, "shortest_mean_longest_bond_Å": [2.025, 2.146, 2.241], "least_and_most_Bader_charge": [2.73, 2.73]}}, "within_2.9_Å_of_the_walls": {"O": {"least_and_most_Bader_charge": [-1.36, -1.34]}, "Zr": {"ions_by_number_of_neighbours": {"7": 15}, "shortest_mean_longest_bond_Å": [2.033, 2.157, 2.235], "least_and_most_Bader_charge": [2.69, 2.69]}, "Hf": {"ions_by_number_of_neighbours": {"7": 1}, "shortest_mean_longest_bond_Å": [2.037, 2.144, 2.21], "least_and_most_Bader_charge": [2.73, 2.73]}}}, "about_the_shift_between_the_domains": "It's the oxygens' travel on this route, which grows as the polar distortion weakens."}, "gap_on_the_k-mesh,_which_misses_Γ,_in_a_single_domain_and_with_the_walls_eV": {"r²SCAN+rVV10": [4.66, 4.58], "HSE06": [5.76, 5.67]}, "structure_in_r²SCAN+rVV10": {"about": "The atoms within 2.9 Å of the plane where the domains were joined, in Å.", "cell": [[5.073, 5.26, 0.0], [-5.073, 5.26, 0.0], [0.008, 0.0, 35.286]], "atoms": ["O -0.623 1.959 -2.133", "O -3.168 5.933 -2.139", "O -0.621 7.218 -2.148", "O -3.150 0.664 -2.144", "Zr 0.018 0.170 -1.169", "Zr 2.560 2.456 -1.170", "Zr 0.026 5.435 -1.171", "Zr -2.518 2.452 -1.172", "O 1.290 1.371 0.214", "O -1.245 6.519 0.212", "O 1.262 3.885 -0.224", "O 3.796 3.998 -0.220", "O 1.290 6.632 0.213", "O -1.246 1.254 0.219", "O -3.812 3.886 -0.222", "O -1.276 4.002 -0.223", "Zr -0.008 2.803 1.162", "Zr -2.541 5.085 1.162", "Zr -0.008 8.063 1.163", "Zr 2.529 5.083 1.166", "O 0.651 1.963 2.900", "O -1.902 5.948 2.899", "O 0.631 4.598 2.121", "O 3.175 3.305 2.145", "O -4.437 4.596 2.122", "O -1.898 3.305 2.142"]}, "run_times": ["r²SCAN+rVV10 relaxation of the unit cell, with starts or steps proposed by the learned potential PET-MAD, and its Berry phases (12 atoms): 73 s on 8 vCPUs (AMD EPYC).", "r²SCAN+rVV10 relaxations and elastic bands of a clean wall in the DFT code, with starts or steps proposed by the learned potential PET-MAD (84 atoms): 2,595 s on 8 vCPUs (AMD EPYC).", "r²SCAN+rVV10 single points, with a search for lower electronic states (84 atoms): 558 s on 8 vCPUs (AMD EPYC).", "r²SCAN+rVV10 relaxations of the alloy's two single domains, in the DFT code, with starts or steps proposed by the learned potential PET-MAD (168 atoms): 238 s on 16 vCPUs (AMD EPYC).", "r²SCAN+rVV10 relaxations of the alloy with the wall at one place, in the DFT code, with starts or steps proposed by the learned potential PET-MAD, 5 runs (168 atoms): 137 to 240 s each on 16 vCPUs (AMD EPYC).", "r²SCAN+rVV10 elastic bands of one step of the wall, in the DFT code, with starts or steps proposed by the learned potential PET-MAD, 3 runs (168 atoms): 1,007 to 2,339 s each on 16 vCPUs (AMD EPYC, Intel Xeon).", "r²SCAN+rVV10 single points, with a search for lower electronic states (168 atoms): 1,369 s on 16 vCPUs (AMD EPYC).", "r²SCAN relaxation of the unit cell, with starts or steps proposed by the learned potential PET-MAD, and its Berry phases (12 atoms): 61 s on 8 vCPUs (AMD EPYC).", "r²SCAN single points, with a search for lower electronic states (168 atoms): 2,135 s on 16 vCPUs (Intel Xeon Platinum 8488C).", "PBEsol relaxation of the unit cell, with starts or steps proposed by the learned potential PET-MAD, and its Berry phases (12 atoms): 63 s on 8 vCPUs (AMD EPYC).", "PBEsol single points, with a search for lower electronic states (168 atoms): 352 s on 16 vCPUs (AMD EPYC).", "LDA relaxation of the unit cell, with starts or steps proposed by the learned potential PET-MAD, and its Berry phases (12 atoms): 55 s on 8 vCPUs (AMD EPYC).", "LDA single points, with a search for lower electronic states (168 atoms): 857 s on 16 vCPUs (Intel Xeon Platinum 8259CL).", "HSE06 relaxation of the unit cell, with starts or steps proposed by the learned potential PET-MAD (12 atoms): 63 s on 8 vCPUs (AMD EPYC).", "HSE06 single points, with a search for lower electronic states (168 atoms): 7,569 s on 16 vCPUs (AMD EPYC)."]}